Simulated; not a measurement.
{"formula": "YAgTe2", "space_group": "P-42_1m", "property": "point defect", "of": {"defect": "Te vacancy"}, "method": {"name": "r²SCAN+rVV10 supercell at one k-point, searched from several starting structures in PBEsol, corrected for its size, and set against HSE06's band edges", "program": "VASP 6.6.1, with our DFT code for the band edges and the permittivity, and pydefect 0.10.1 for the correction", "known_error": "Seven anion vacancies' levels were 0.6 eV from measured ones on average; formation energies were 0.5 eV off for Schottky and Frenkel pairs, nearly all in halides, and a like calculation of neutral oxygen vacancies was 0.8 eV off."}, "notes": ["Charges from +2 to 0 were calculated, in a supercell of 48 atoms whose images lie 10.1 Å apart. There, at one mean-value k-point, away from Γ, VASP relaxed six defect structures with PBEsol, and then, with r²SCAN+rVV10, the best at each charge that the defect held. A relaxation stops, often at its first step in the second functional, once it is predicted to gain under 4 meV more in the first or 8 meV in the second, and that gain is counted. One that runs out of steps may have up to 50 meV left. The size correction (after Kumagai and Oba) uses a static permittivity of 16.3 to 17.8 by axis.", "Only the nearest neighbours are listed, so longer bonds may be left out.", "The remaining notes are on the crystal's structure and ground state.", "r²SCAN+rVV10 puts Cu's and Ag's filled d levels too high, so such a compound's gap is typically 0.6 to 1.1 eV too narrow, and can close."], "caution": "Some of these results are doubtful; see the notes after them.", "values": {"host_band_gap_eV": 1.45, "stable_charges": null, "transition_levels": [{"charges": "+2/0", "above_valence_band_eV": 0.55, "below_conduction_band_eV": 0.9}], "formation_energy_with_fermi_level_at_valence_band_top_eV": {"+2": 1.8, "+1": 2.8, "0": 2.9}, "formation_energy_with_fermi_level_in_mid_gap_eV": 2.9, "growth_for_these_energies": {"favours_the_defect": "most", "chemical_potentials_from_elements_at_0_K_eV": {"Te": -0.24}, "in_equilibrium_with": ["elemental Ag", "solid Ag₂Te from the Materials Project"]}, "opposite_growth": {"chemical_potentials_from_elements_at_0_K_eV": {"Te": -0.08}, "in_equilibrium_with": ["solid Y₂Te₃ from the Materials Project", "solid YTe₃ from the Materials Project"], "adds_to_formation_energy_eV": 0.17}, "capture_of_a_carrier": {"charge_before": 1, "captures": "hole", "zero_phonon_line_eV": 1.0, "relaxation_energy_eV": 1.14, "mean_phonon_energy_meV": null, "huang_rhys_factor": null, "classical_barrier_to_nonradiative_capture_eV": null, "emission_peak_if_radiative_eV": null, "emission_width_at_300_K_eV": null}}, "structure": {"cell": {"a": 7.114, "c": 4.633}, "sites": [["Ag", "2a", 0, 0, 0], ["Y", "2c", 0, 0.5, 0.2001], ["Te", "4e", 0.2026, 0.7026, 0.7129]], "relaxed_in": "r²SCAN+rVV10", "starting_structure": "a calculated one from the Materials Project"}, "ground_state": {"method": "r²SCAN+rVV10", "program": "our DFT code", "energy_above_hull_meV_per_atom": 2, "magnetic_order": "none"}, "notes_on_the_results": {"notes": ["Aligned by the mean electrostatic potential, HSE06's valence-band top lies 0.23 eV below r²SCAN+rVV10's, and its conduction-band bottom 0.15 eV above r²SCAN+rVV10's, whose gap is 1.06 eV with the supercell's settings. These values leave out spin–orbit coupling, which narrows the ground state's gap by 0.03 eV. Unless it is said below, a deep level stays put while those edges move, so its depth changes by that edge's shift.", "The level (+2/0) takes more than one electron at once (negative U), and there the charge +1 lies 0.45 eV higher.", "At a charge of +2, its 2 nearest Ag (at first 2.88 Å away) move about 0.7 Å outwards, and its 3 nearest Y (at first 3.02 to 3.13 Å away) move about 0.35 Å outwards. At a charge of 0, one Ag atom nearby moves 1.2 Å towards the site, and then has 1 Ag at 2.73 Å, 2 Te at 2.99 Å and 2 Y at 3.06 to 3.17 Å, while one other Ag atom moves 1.1 Å towards the site.", "These energies put the crystal 2 meV per atom above its competing phases of other formulas, which is within the functional's error, so it is taken as level with them, which narrows the chemical potentials' range or fixes them.", "At a charge of +1 the defect can capture a hole from the valence-band top, which frees 1.00 eV. The atoms then rearrange, by 24.6 amu^½ Å in mass-weighted distance, and give 1.14 eV to phonons, which is more than that, so it gives off no light. Of that relaxation, 0.04 eV is the correction for the cell's size, mostly for the ions' polarisation beyond it. The motion and its forces are only those within the cell. An atom moves by 1.5 Å or more, so that distance is too long if a like site lies nearer. By the forces that set off that motion, the phonons' mean energy is 4 meV, and so the Huang–Rhys factor is 286. The two states' parabolas cross 0.00 eV up, which is the classical barrier to capture without light. Any error in HSE06's gap passes into these energies. This capture is at the level (+2/+1), 1.00 eV above the valence-band top and 0.45 eV below the conduction-band bottom. That isn't among the levels above, since the state at a charge of +1 misses being stable by 0.45 eV where it comes nearest. In that state, with one unpaired electron and 64% of the atoms' spin on two Ag, two Y and three Te, one Ag atom nearby moves 1.2 Å, and then has 3 Te at 2.82 to 3.21 Å, 1 Ag at 2.88 Å and 2 Y at 3.15 to 3.38 Å, while one other Ag atom moves 1.1 Å. One pair of parabolas doesn't describe so long a move, so the phonons' energy, the Huang–Rhys factor and the barrier can't be trusted. In our tests in GaN, this method's emission peaks were 0.15 to 0.9 eV too low.", "No run was made at a negative charge, since the search stops where PBEsol shows no level of the defect's own for more electrons, so such a state isn't ruled out.", "A separate search, for the crystal's doping limits, found this defect lower, with a formation energy at the valence-band top of 5.62 eV at a charge of −2. So which charges are stable isn't settled, nor is any level or energy that this undercuts.", "These numbers aren't settled, and are only for information. The charges that came out stable are +2 and 0.", "The remaining notes are on the crystal's structure and ground state.", "Only estimates put some other structures of this formula higher, so one may still be lower. They rest on stored DFT results in our DFT code's r²SCAN, shifted by a fit to the scale of our DFT code's r²SCAN+rVV10. Only the shift depends on structures that a learned potential relaxed."]}, "run_times": {"this_property": ["Our DFT code, r²SCAN single point, 2 runs (8 atoms): 10 s (48 k-points) and 25 s (160 k-points) on 4 vCPUs.", "Our DFT code, r²SCAN single point with band energies, 5 runs (8 atoms): from 9 s (48 k-points, bands at 6 k-points) to 16 s (48 k-points, bands at 46 k-points) on 4 vCPUs, summing to 64 s.", "Our DFT code, HSE06 single point with band energies (8 atoms, 64 k-points, bands at 2 k-points): 65 s on 16 vCPUs (AMD EPYC).", "Our DFT code, r²SCAN DFPT Γ-point phonons, permittivity and Born charges with their ground state (8 atoms, 90 k-points, further k-points of its own for the field's response): 65 s on 16 vCPUs (AMD EPYC).", "pydefect, finite-size charge corrections, 8 runs: 2 to 3 s each on 4 vCPUs, summing to 17 s.", "Its runs, timed or not, include those on the perfect crystal, and any on an element, but not those behind its hull of competing phases."]}}